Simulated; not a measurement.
{"formula": "CuZn3O(PO4)2", "space_group": "C2/m", "property": "relaxed structure and formation energy", "method": {"name": "r²SCAN", "program": "dft", "known_error": "On oxides and halides in our tests, it missed measured formation enthalpies by 0.07 eV per atom and volumes by 1% on average. Its competing phases and elements may have used one too. Put on one zero, their energies agreed within 0.13 meV per atom in nine of ten, but about one magnetic run in fifty ended in another state."}, "notes": ["A learned potential took the relaxation's first steps, and DFT finished it. No distortion of lower symmetry was looked for, except any that an order of spins or orbitals brings, so the crystal may be unstable against one.", "The hull is built from a list of measured and predicted phases of these elements, in the same method. Most of those were relaxed by a learned potential and then loosely by DFT, which in a few left the potential's cell as it was.", "In our tests the cohesive energies of 22 transition metals missed by 0.4 eV per atom on average, and a compound carries its elements' errors in proportion.", "A label such as Zn1 counts that element's sites, in the structure's order.", "The formation energy is relative to fcc Cu, hcp Zn, black P (measured enthalpies usually start from red P or else from white P, which lies higher) and O₂ molecules.", "Our list of phases has no other structure of this formula, so none was compared.", "Its gap is called direct or indirect in the zone of the magnetic cell, which is twice as large as the crystal's primitive cell and folds its bands.", "r²SCAN can choose the wrong magnetic order, or give one to a crystal that really has none."], "caution": "Some of these results are doubtful; see the notes after them.", "values": {"formation_energy_eV_per_atom": -1.916, "energy_above_hull_meV_per_atom": 36, "cohesive_energy_eV_per_atom": 4.63, "band_gap_eV": 1.22, "gap_is_direct": false, "least_direct_gap_eV": 1.29, "density_g_per_cm3": 4.66, "volume_Å3_per_atom": 11.05, "magnetic_order": "antiferromagnetic", "kind_of_order_is_decided_in_this_method": true, "net_moment_μB_per_formula_unit": 0.0, "dimensions_of_bonding": 3, "is_polar": false, "nearest_neighbours_Å": {"P–O": 1.51, "Zn–O": 1.86, "Cu–O": 1.99}, "neighbours": {"Cu": "6 O (2 at 1.99, 2 at 2.04 and 2 at 2.46 Å)", "Zn1": "4 O (1 at 1.86, 1 at 1.96 and 2 at 1.97 Å) [ZnO₄ tetrahedron, angles 93 to 120°]", "Zn2": "5 O at 1.96 to 2.20 Å", "P1 and P2": "4 O at 1.51 to 1.58 Å", "O1": "4 Zn at 1.97 Å", "O2": "1 P at 1.56 Å and 2 Cu at 2.04 Å", "O3": "1 P at 1.51 Å and 1 Zn at 1.86 Å (P–O–Zn 159°)", "O4": "1 P at 1.58 Å and 3 Zn (1 at 1.96 and 2 at 2.20 Å)", "O5": "1 P at 1.53 Å and 2 Zn at 2.00 Å", "O6": "1 P at 1.56 Å, 1 Cu at 1.99 Å and 1 Zn at 2.12 Å", "O7": "1 P at 1.52 Å, 1 Zn at 1.96 Å (P–O–Zn 137°) and 1 Cu at 2.46 Å"}, "shortest_distances_of_other_pairs_Å": {"Zn–Zn": 2.7, "Cu–Cu": 3.03, "Cu–Zn": 3.3}, "lowest_mixture_of_other_formulas": [{"formula": "Zn3(PO4)2", "space_group": "C2/c", "share_of_atoms": 0.867, "formation_energy_eV_per_atom": -2.133, "structure_is_from": "the Materials Project"}, {"formula": "CuO", "space_group": "C2/c", "share_of_atoms": 0.133, "formation_energy_eV_per_atom": -0.771, "structure_is_from": "the Materials Project"}], "energy_above_that_mixture_meV_per_atom": 36}, "structure": {"cell": {"a": 9.785, "b": 7.999, "c": 9.714, "beta": 119.28}, "sites": [["Cu", "4g", 0, 0.1893, 0], ["Zn", "4i", 0.1529, 0, 0.6111], ["Zn", "8j", 0.0115, 0.3044, 0.3317], ["P", "4i", 0.2415, 0, 0.3576], ["P", "4i", 0.2981, 0, 0.9989], ["O", "4h", 0, 0.179, 0.5], ["O", "4i", 0.1416, 0, 0.0055], ["O", "4i", 0.2666, 0, 0.8307], ["O", "4i", 0.3118, 0, 0.5431], ["O", "4i", 0.3821, 0, 0.3289], ["O", "8j", 0.1022, 0.3426, 0.9159], ["O", "8j", 0.1477, 0.1594, 0.2891]], "relaxed_in": "r²SCAN", "before_relaxation": {"source": "a calculated one from the Materials Project", "space_group": "C2/m", "cell": {"a": 9.916, "b": 8.122, "c": 9.91, "beta": 119.75}, "sites": [["Cu", "4g", 0, 0.1907, 0], ["Zn", "4i", 0.1558, 0, 0.6123], ["Zn", "8j", 0.0093, 0.3039, 0.3324], ["P", "4i", 0.2388, 0, 0.3571], ["P", "4i", 0.2972, 0, 0.9993], ["O", "4h", 0, 0.1777, 0.5], ["O", "4i", 0.1434, 0, 0.0089], ["O", "4i", 0.263, 0, 0.8321], ["O", "4i", 0.3119, 0, 0.5421], ["O", "4i", 0.3793, 0, 0.3295], ["O", "8j", 0.1029, 0.3436, 0.9158], ["O", "8j", 0.1448, 0.1581, 0.2893]]}}, "notes_on_the_results": {"notes": ["In a separate calculation of its elastic constants at 0 K, a strain lowered the structure's energy, so it came out mechanically unstable. These values are for it undistorted.", "The relaxed crystal is itself among the listed phases, one from the Materials Project, and the Materials Project or the COD lists a sample in its space group.", "Without a U, the gap in r²SCAN of a compound with moments on an open d shell can be several times too narrow."]}, "run_times": {"relaxation_and_ground_state": ["The learned potential PET-MAD, first guess at the structure, which DFT may not use (30 atoms): 18 s on 4 vCPUs (AMD EPYC).", "r²SCAN single point, 18 runs: from 8 s (30 atoms, 63 k-points, light settings) to 45 s (60 atoms, 64 k-points, spin-polarised) on 16 vCPUs (AMD EPYC), summing to 5.0 min.", "r²SCAN relaxation (30 atoms, 63 k-points, spin-polarised, 6 steps): 22 s on 16 vCPUs (AMD EPYC).", "r²SCAN single point with band energies, 2 runs (60 atoms, 64 k-points, spin-polarised): 74 s (bands at 32 k-points) and 2.1 min (bands at 69 k-points) on 16 vCPUs (AMD EPYC).", "Together these used 2.3 vCPU-hours."]}}